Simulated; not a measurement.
{"formula": "Sr4SbAsO", "space_group": "I4mm", "property": "doping limits", "method": {"name": "r²SCAN+rVV10 supercells of the charged native defects, at one k-point, corrected for their size, and set against HSE06's band edges", "program": "VASP 6.6.1, with our DFT code for the band edges and the permittivity, and pydefect 0.10.1 for the correction", "known_error": "Where two crystals' limits differed by 0.75 eV or more, the one with the lower value had reached the higher measured carrier density in 26 of 26 p-type pairs, mostly against three oxides, and 36 of 47 n-type ones, and in wide gaps the limits can be too hopeful by 0.7 eV or more."}, "notes": ["The limits are from vacancies of Sr, Sb, As and O; interstitial Sr, Sb, As and O; the antisites O on As, O on Sb, O on Sr, As on Sr, Sb on Sr, Sr on O, Sr on As, Sr on Sb, As on O and Sb on O. Net charges are in brackets, with any spin. With its electrons paired, each is taken at its usual charges, or, if it has none, at growing charges of both signs, up to one that is too great for it, and beyond 4 only as far as its ions' full charges lead. Unpaired electrons are tried where one of those states has a level for them. A listed state needn't be the defect's stable one anywhere in the gap, and at a high charge may include carriers that the host traps beside it. The supercell has 56 atoms, and its images lie 9.7 Å apart. There, at one mean-value k-point, away from Γ, VASP relaxed 224 defect structures with PBEsol, and then, with r²SCAN+rVV10, each defect's best at each charge that it held. A relaxation stops, often at its first step in the second functional, once it is predicted to gain under 4 meV more in the first or 8 meV in the second, and that gain is counted. One that runs out of steps may have up to 50 meV left. The size correction (after Kumagai and Oba) uses a static permittivity of 14 to 21 by axis.", "A limit is the Fermi level at which the first of these native defects costs nothing, and says nothing of whether a dopant dissolves or is shallow.", "The remaining notes are on the crystal's structure and ground state.", "The gap in r²SCAN+rVV10 is typically 20 to 30% too narrow, by our tests.", "With spin–orbit coupling a gap in r²SCAN+rVV10 is usually too narrow, so it needn't be nearer the real one than the gap without."], "structure": {"cell": {"a": 4.871, "c": 17.063}, "sites": [["Sr", "2a", 0, 0, 0], ["Sr", "2a", 0, 0, 0.3498], ["Sr", "4b", 0, 0.5, 0.1608], ["Sb", "2a", 0, 0, 0.8039], ["As", "2a", 0, 0, 0.5317], ["O", "2a", 0, 0, 0.1465]], "relaxed_in": "r²SCAN+rVV10", "starting_structure": "a calculated one, made by putting other elements into a structure from the Materials Project or the Crystallography Open Database and relaxing it with the learned potential PET-OMat"}, "values": {"host_band_gap_eV": 1.74, "p_type_limit_above_valence_band_eV": -0.35, "n_type_limit_below_conduction_band_eV": -0.57, "growth_for_these_limits": "the best for each doping"}, "ground_state": {"method": "r²SCAN+rVV10", "program": "our DFT code", "energy_above_hull_meV_per_atom": 0, "magnetic_order": "none"}, "notes_on_the_results": {"notes": ["Aligned by the mean electrostatic potential, HSE06's valence-band top lies 0.21 eV below r²SCAN+rVV10's, and its conduction-band bottom 0.09 eV above r²SCAN+rVV10's, whose gap is 1.44 eV with the supercell's settings. These values leave out spin–orbit coupling, which narrows the ground state's gap by 0.13 eV. The chemical potentials are bounded by the crystal's competing phases, calculated in our DFT code with r²SCAN+rVV10 at 0 K, and by O₂ at 1000 K and 1 bar, with free energies from CODATA and the NIST-JANAF tables. Any lower form of its own formula is ignored.", "p-type limit: −0.35 eV, counted from the valence-band top into the gap, and so inside the band. Only with the Fermi level there would the As vacancy (3+) and interstitial Sb (3+) cost nothing. This is in the growth that favours p-type doping most, with chemical potentials, counted from the elements at 0 K, of −1.78 eV for Sr, −0.75 eV for Sb, −0.88 eV for As and −4.31 eV for O, in equilibrium with solid Sr₄As₂O from the Materials Project and solid SrO from the Materials Project.", "In that growth, with the Fermi level at the valence-band top, the formation energies, in the order in which the donors would pin it, are 1.05 eV for the As vacancy (3+), 1.05 eV for interstitial Sb (3+), 1.13 eV for interstitial As (3+), 0.94 eV for interstitial Sr (2+), 1.04 eV for the O vacancy (2+), 1.10 eV for the As vacancy (2+, spin 1/2), 1.67 eV for the Sb vacancy (3+), 2.32 eV for Sr on O (4+), 1.19 eV for interstitial As (2+, spin 1/2), 2.98 eV for Sr on As (5+), 1.20 eV for interstitial Sb (2+, spin 1/2), 2.60 eV for Sr on As (4+, spin 1/2), 2.13 eV for Sr on O (3+, spin 1/2), 1.46 eV for the Sb vacancy (2+, spin 1/2), 3.07 eV for Sr on Sb (4+, spin 1/2), 4.04 eV for Sr on Sb (5+), 3.06 eV for Sr on As (3+), 1.07 eV for the O vacancy (+, spin 1/2), 3.33 eV for Sr on Sb (3+), 1.43 eV for interstitial As (+), 1.47 eV for O on As (+), 1.48 eV for interstitial Sb (+), 1.65 eV for Sb on Sr (+), 3.39 eV for Sr on O (2+), 1.96 eV for the As vacancy (+), 2.03 eV for O on Sb (+), 2.05 eV for the Sb vacancy (+), 4.46 eV for Sr on As (2+, spin 1/2), 2.26 eV for As on Sr (+), 4.66 eV for Sr on Sb (2+, spin 1/2), 2.69 eV for interstitial Sr (+, spin 1/2), 6.01 eV for Sr on As (+, spin 1) and 6.28 eV for Sr on Sb (+, spin 1). Where a defect costs more at a greater charge, by these energies it never takes that charge with the Fermi level in the gap. Around the As vacancy (3+), its 9 nearest Sr (at first 3.11 to 3.49 Å away) move by 0.1 to 0.6 Å outwards.", "n-type limit: −0.57 eV, counted from the conduction-band bottom into the gap, and so inside the band. Only with the Fermi level there would the Sr vacancy (2−) cost nothing. This is in the growth that favours n-type doping most, with chemical potentials, counted from the elements at 0 K, of 0.00 eV for Sr, −3.41 eV for Sb, −3.55 eV for As and −6.09 eV for O, in equilibrium with elemental Sr, solid Sr₄Sb₂O from the Materials Project and solid SrO from the Materials Project.", "In that growth, with the Fermi level at the conduction-band bottom, the formation energies, in the order in which the acceptors would pin it, are 1.15 eV for the Sr vacancy (2−), 1.79 eV for interstitial O (2−), 5.21 eV for Sb on Sr (5−), 2.18 eV for the As vacancy (2−, spin 1/2), 5.50 eV for As on Sr (5−), 4.46 eV for O on Sr (4−), 5.01 eV for Sb on Sr (4−, spin 1/2), 5.26 eV for As on Sr (4−, spin 1/2), 3.99 eV for O on Sr (3−, spin 1/2), 1.51 eV for the As vacancy (−, spin 1), 4.60 eV for As on Sr (3−), 4.64 eV for Sb on Sr (3−), 5.12 eV for Sr on Sb (3−), 5.37 eV for interstitial Sb (3−), 1.87 eV for the Sb vacancy (−), 3.97 eV for interstitial As (2−, spin 1/2), 4.07 eV for Sr on Sb (2−, spin 1/2), 4.47 eV for interstitial Sb (2−, spin 1/2), 4.47 eV for O on Sr (2−), 5.18 eV for As on Sr (2−, spin 1/2), 5.21 eV for Sb on Sr (2−, spin 1/2), 2.93 eV for the Sr vacancy (−, spin 1/2), 3.15 eV for interstitial O (−, spin 1/2), 3.40 eV for interstitial As (−), 3.64 eV for Sr on Sb (−, spin 2), 3.67 eV for As on O (−), 4.08 eV for Sr on As (−), 4.17 eV for interstitial Sb (−), 5.69 eV for Sb on Sr (−), 5.97 eV for As on Sr (−), 6.18 eV for Sb on O (−) and 6.23 eV for O on Sr (−, spin 1/2). Where a defect costs more at a greater charge, by these energies it never takes that charge with the Fermi level in the gap. For a lower form of interstitial Sb (−) there is only a rough estimate from PBEsol, by which it would pin the Fermi level later. Around the Sr vacancy (2−), its 2 nearest O (at first 2.45 Å away) move about 0.05 Å outwards.", "O on Sr (2+), O on Sr (+), As on Sr (3+), As on Sr (2+), Sb on Sr (3+) and Sb on Sr (2+) are left out, since each doesn't hold that charge here, and takes electrons from the valence band or from distant atoms. The As vacancy (3−), the Sb vacancy (3−), the Sb vacancy (2−), interstitial As (3−), Sr on O (2−), Sr on O (−), Sr on As (3−) and Sr on As (2−) are left out, since each doesn't hold that charge here, and gives electrons to the conduction band or to distant atoms. Whether a defect holds a charge was tested only in PBEsol or r²SCAN, so a state that is left out might be held with the Fermi level between r²SCAN's band edge and HSE06's. Both limits lie beyond r²SCAN's own band edges, so such a state could pin the Fermi level sooner. A hole or an electron in a wide orbital that is made of a band's own states is taken to move with that band's edge from r²SCAN to HSE06. The formation energies above include that change, which is 0.42 eV for Sr on Sb (5+), 0.09 eV for the As vacancy (2−, spin 1/2), 0.18 eV for the Sb vacancy (−), 0.21 eV for the Sr vacancy (−, spin 1/2), 0.09 eV for interstitial As (2−, spin 1/2), 0.18 eV for interstitial Sb (3−), 0.09 eV for interstitial Sb (2−, spin 1/2) and 0.21 eV for O on Sr (−, spin 1/2)."]}, "run_times": {"this_property": ["Our DFT code, r²SCAN single point, 2 runs (7 atoms): 9 s (75 k-points) and 14 s (243 k-points) on 4 vCPUs (AMD EPYC).", "Our DFT code, r²SCAN single point with band energies, 6 runs (7 atoms, 75 k-points): from 7 s (bands at 6 k-points) to 19 s (bands at 50 k-points) on 4 vCPUs (AMD EPYC), summing to 62 s.", "Our DFT code, HSE06 single point (7 atoms, 72 k-points): 33 s on 16 vCPUs (AMD EPYC).", "Our DFT code, r²SCAN single point with band energies (7 atoms, 147 k-points, bands at 4 k-points): 13 s on 4 vCPUs (Intel Xeon).", "Our DFT code, r²SCAN DFPT Γ-point phonons, permittivity and Born charges with their ground state (7 atoms, 72 k-points, 576-point k-mesh for the density and further k-points of its own for the field's response): 1.9 min on 16 vCPUs (Intel Xeon).", "pydefect, finite-size charge corrections, 295 runs: 2 to 3 s each on 4 vCPUs, summing to 11 min.", "Its runs, timed or not, include those on the perfect crystal, and any on an element, but not those behind its hull of competing phases."]}}